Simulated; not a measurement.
{"formula": "TaVRh2", "space_group": "P4/mmm", "property": "magnetic ground state among collinear orders", "method": {"name": "r²SCAN", "program": "dft", "known_error": "On metals of V to Ni other than oxides and halides in our tests, it told rightly whether a magnet has a net moment or is an antiferromagnet in 82 of 96, made strong magnets' net moments 14% too large on average, and gave moments to 13 of 22 that have no magnetic order. Its competing phases and elements may have used any of our builds. Put on one zero, their energies agreed within 0.13 meV per atom in nine of ten, but about one magnetic run in fifty ended in another state."}, "notes": ["The moments are spins alone, and a site's is that within a sphere whose radius is about 0.4 of its atom's shortest bond.", "The values with spin–orbit coupling rest on a further run, with no atom moved and the spins started along c. All the others leave it out.", "Plain r²SCAN's moments in the antiferromagnetic metals that we tested were about right where the measured ones are large, but 1 to 2 μB too high where those are about 2 μB or less. Plain r²SCAN also gives moments, small or large, to many metals that have no magnetic order."], "caution": "Some of these results are doubtful; see the notes after them.", "values": {"magnetic_order": "antiferromagnetic", "kind_of_order_is_decided_in_this_method": true, "net_moment_μB_per_formula_unit": 0.0, "site_moments_μB": {"Ta": [0.03, -0.03], "V": [1.03, -1.03]}, "with_spin_orbit": {"sizes_of_spin_moments_μB": {"V": 1.04}}, "without_it_on_the_same_k_points": {"sizes_of_spin_moments_μB": {"V": 1.05}}, "list_of_orders": [{"order": "spins opposed in none of the V–V pairs at 2.82 Å and all at 7.32 Å", "energy_meV_per_magnetic_atom": -2.4}, {"order": "the ground state's order (spins opposed in 1/4 of the V–V pairs at 2.82 Å and none at 7.32 Å)", "energy_meV_per_magnetic_atom": -2.2}, {"order": "spins opposed in none of the V–V pairs at 2.82 Å and half at 7.32 Å", "energy_meV_per_magnetic_atom": -1.5}, {"order": "parallel spins", "energy_meV_per_magnetic_atom": 0}]}, "structure": {"cell": {"a": 2.824, "c": 7.314}, "sites": [["Ta", "1a", 0, 0, 0], ["V", "1b", 0, 0, 0.5], ["Rh", "2h", 0.5, 0.5, 0.2715]], "relaxed_in": "r²SCAN", "starting_structure": "a calculated one from the Alexandria database"}, "ground_state": {"method": "r²SCAN", "program": "dft", "energy_above_hull_meV_per_atom": 58}, "notes_on_the_results": {"notes": ["By their coarse meshes of k-points, the list's energies can be several meV off.", "Spins are opposed in 1/4 of the V–V pairs at 2.82 Å and in half at 3.99 Å. The spins form (100) layers 2.8 Å apart, two up and two down.", "This is the lowest state found from 11 collinear starts. The list's distances and energies, per V, are from rougher runs with fewer k-points, on the structure relaxed from parallel spins. With the two compared states relaxed and with the full k-points, this state lies 13.3 meV per V below parallel spins. The order that is lowest in the list ends 12.7 meV per V above this one. The list leaves out further states, from +15.3 up.", "By our own fit to the orders' energies, the couplings compete. So a non-collinear order, which this search leaves out, may be lower.", "In its magnetic order, a distortion shifts atoms by up to 0.05 Å, which is averaged out in the structure that is given."]}}